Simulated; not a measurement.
{"formula": "MgRh3B2", "space_group": "P6/mmm", "property": "orbital make-up of the electronic states", "method": {"name": "r²SCAN, with Löwdin's projections of the states", "program": "our DFT code", "known_error": "In our tests on 61 crystals, our DFT code and VASP agreed within 0.05 eV on a centre and 1 point on a share nine times in ten, but another choice of orbitals often changes a share by 10 to 60% of itself, and typically moves a centre by 0.1 eV, or by 0.3 for an early metal's d and 0.7 for a metal's p."}, "notes": ["Our DFT code projects the states on free atoms' orbitals, made orthogonal by Löwdin's method, and our own script averages over energy, so counts and shares are approximate.", "A shell's centre is the mean energy of the middle 80% of its filled states, over all its element's atoms, and its marks are the means around their 10% and 90% points. Its count includes its share of the bonds, so a formally empty shell has one too.", "Energies are from the Fermi level, and states are counted down to −12 eV, or −17 for B 2p. A shell may have gaps between its marks, so its centre is a mean and needn't be a level. Weight in a distant band can pull a mark far out, and the centre too.", "Densities of states are of both spins, and are converged to about 5%, except beside narrow peaks and in dips. Those at the Fermi level are averaged over about 0.1 eV, so beside a steep edge they take in its tail.", "The rest of the states lies in shells that aren't named, such as most elements' outer s, or in no orbital, as between the atoms. Most metals' empty p shells aren't projected on, so their neighbours' counts and shares take in part of that weight."], "structure": {"cell": {"a": 5.494, "c": 2.868}, "sites": [["Mg", "1a", 0, 0, 0], ["Rh", "3g", 0.5, 0, 0.5], ["B", "2c", "1/3", "2/3", 0]], "relaxed_in": "r²SCAN", "starting_structure": "a calculated one, made by putting other elements into a structure from the Materials Project or the Crystallography Open Database and relaxing it with the learned potential PET-OMat"}, "values": {"filled_shells": {"Rh 4d": {"electrons_per_atom": 8.3, "centre_eV": -3.28, "lower_mark_eV": -6.4, "upper_mark_eV": -1.2}, "B 2p": {"electrons_per_atom": 2.4, "centre_eV": -4.68, "lower_mark_eV": -6.9, "upper_mark_eV": -1.5}}, "states_at_the_fermi_level_per_eV_per_atom": 0.17, "mean_states_per_eV_per_atom_in_ranges_from_the_fermi_level": {"−1.5 to 0 eV": 0.54, "−0.3 to 0 eV": 0.2, "0 to 0.3 eV": 0.16, "0 to 1.5 eV": 0.29}, "shares_at_the_fermi_level_percent": {"Rh 4d": 64, "B 2p": 14, "the rest": 22}, "states_at_the_fermi_level_per_eV_per_atom_of_its_element": {"Rh 4d": 0.22, "B 2p": 0.075}}, "ground_state": {"method": "r²SCAN", "program": "our DFT code", "energy_above_hull_meV_per_atom": 23, "magnetic_order": "none"}, "notes_on_the_results": {"notes": ["Within 1.5 eV of the Fermi level the density of states, per eV and atom and averaged over about 0.1 eV, is highest (1.37) at the lower end of that range. Within 1.5 eV of the Fermi level it is lowest (0.15) at +0.15 eV."]}, "run_times": {"this_property": ["Our DFT code, r²SCAN single point with density of states (6 atoms, 768 k-points, 4,508-point k-mesh for the density of states): 19 s on 4 vCPUs (AMD EPYC)."]}}